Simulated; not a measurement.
{"formula": "Cu3SbSe3", "space_group": "Pnma", "property": "a calculation that gave no result", "of": "the paramagnet's gap, local moments and mass enhancement, from its d electrons' repulsion", "method": {"name": "DFT+DMFT, starting from the crystal as relaxed in r²SCAN", "program": "Quantum ESPRESSO 7.5", "settings": {"double_counting": "fixed", "kelvin": 600, "anion_u": true}, "in_general": "Dynamical mean-field theory solves open d shells' density–density repulsion by quantum Monte Carlo, without magnetic order, spin–orbit coupling or correlations between atoms. It starts from DFT, with a fixed U lowering anions' p levels. U is from linear response (±0.5 eV), and J 70% of the atom's. Gaps are mostly within 1 eV of measurement (Fe₂O₃'s is nearly doubled), γ within about threefold. Some Mott insulators stay metallic. Its bands are r²SCAN's, or PBEsol's if that loop fails, lets a d count run away or loses a high spin. In our tests its gaps on r²SCAN's and PBEsol's bands differed by up to about 0.8 eV, either way. On r²SCAN's its γ was lower in 9 of 10 metals, typically by 15%, and so further below measurement in 8. On r²SCAN's bands over a third of the high-spin oxides of Mn, Fe and Co didn't settle, and so got no values. On PBEsol's, the fluoride MnF₂'s gap is 2 to 4 eV too narrow. Quantum ESPRESSO gives the bands and U. TRIQS gives the orbitals and lattice sums, and w2dynamics the Monte Carlo, which TRIQS repeats. Our own scripts run the loop, fit the self-energy, and derive gaps, masses and γ."}, "notes": ["Its times may leave out other runs that it had begun."], "structure": {"cell": {"a": 8.017, "b": 10.604, "c": 6.829}, "sites": [["Cu", "4c", 0.209, 0.25, 0.0532], ["Cu", "8d", 0.1034, 0.0508, 0.2269], ["Sb", "4c", 0.2472, 0.25, 0.6165], ["Se", "4c", 0.0089, 0.25, 0.3555], ["Se", "8d", 0.1576, 0.0598, 0.8449]], "relaxed_in": "r²SCAN", "starting_structure": "a measured one from the Crystallography Open Database"}, "notes_on_the_results": {"notes": ["In PBEsol without spin, the d shells of Cu1 and Cu2 have under 0.25 states in the nearest 1.5 eV of the filled bands or of the empty ones. That is this method's cut-off, so it finds no open shell to correlate."]}, "run_times": {"this_calculation": ["Quantum ESPRESSO, PBEsol ground state with its orbital projections (28 atoms): 3.6 min on 16 vCPUs (AMD EPYC)."]}}